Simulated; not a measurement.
{"material": "TiNi on 6H-SiC(0001)", "family": "contacts to silicon carbide", "design": {"semiconductor": "6H-SiC", "face": "(0001)", "contact": "TiNi"}, "name": "TiNi on 6H-SiC(0001)", "semiconductor": "6H-SiC", "semiconductor_face": "(0001)", "contact": "TiNi", "contact_structure": "relaxed from COD 9010010", "contact_space_group": "P2_1/m", "spin": "none, so any magnetic order is left out", "terminating_element": null, "segregated_element": null, "method": "Periodic cells of alternating semiconductor and contact, each with two interfaces and its own orientation of the contact, which takes the strain. The learned potential PET-MAD chose each cell's endings and arrangement. Our DFT code then relaxed all but the semiconductor's middle in r²SCAN (PAW, 480 eV). A barrier joins r²SCAN's Fermi level to the bulk's HSE06 band edges through the electrostatic potential in that middle, with spin–orbit coupling in the valence edge. It is the named face's, and the interface energy is the mean of that face's and the opposite one's. The interface energy is against the bulk semiconductor and the strained contact, whose strain energy is the learned potential's, at the chemical potentials given, which are in the middle of any range that is left free, and against the pure element for any added atoms. That with no reservoir has each cell at the potentials that favour it least, of those that the two crystals allow. A relaxation has settled once its forces are under 0.12 eV/Å and the next step promises under 0.03 eV, or once they are under 0.35 eV/Å and two steps have gained under 0.03 eV.", "check_against_measurements": {"summary": "This method failed its comparison with measurements on such contacts. Against 8 published barriers of cleanly laid or reacted contacts on bare 6H-SiC, it was 0.39 eV off (root mean square), and 0.18 eV too high on average. Seven more, on oxygen-covered 3C-SiC, were 0.71 eV too low. Over all 15, the difference between two contacts was 0.51 eV off, which is worse than the 0.41 eV of predicting none, and had the right sign in only 12 of 23 pairs that differ by 0.2 eV or more. Most compounds, and interface energies, are unchecked. The calculated gaps are 0.11 to 0.14 eV under the measured ones in Hara's thesis (Kyoto University). So these values are this method's, and aren't known to be a real contact's.", "properties": {}}, "notes": ["on this polar face the barrier is rough, as the potential's slope in the semiconductor's middle is followed in a straight line to the face", "every interface is clean and at 0 K; the search lets the outer 3 to 4 Å of each crystal mix, which for a reactive metal can take up most or all of the contact, as that may be only 11 Å thick", "the search is short and can miss the lowest arrangement, and the barriers have no image lowering or band bending", "the k-mesh is shifted to leave out the zone's centre, so states at a band's very edge aren't sampled; a negative barrier means that the Fermi level lies in the band, and its size is rough", "VASP supplied the band edges' small steps from the k-mesh to the true extrema, and the spin–orbit shift", "the search could add or remove outer atoms, so the element that meets the contact needn't be the one that usually ends this face"], "caution": "Some of these results are doubtful; see the notes after them.", "electron_barrier_eV": 0.83, "hole_barrier_eV": 2.08, "hse06_band_gap_eV": 2.91, "interface_energy_J_per_m2": 1.11, "interface_energy_with_no_reservoir_J_per_m2": 1.53, "values_are": "means over the cells", "cells_without_a_result": 0, "barrier_standard_error_eV": 0.16, "barrier_standard_error_is": "from the 0.27 eV by which such a contact's cells usually scatter", "chemical_potentials_against_the_elements_eV": {"Si": -0.36, "C": -0.36, "Ti": -0.41, "Ni": -0.41}, "cells": [{"contact_face": "(10-1)", "contact_strains_percent": [0.6, -5.9], "area_angstrom2": 73.8, "formula": "C77Ni34Si72Ti41", "electron_barrier_eV": 0.62, "hole_barrier_eV": 2.29, "interface_energy_J_per_m2": 0.97, "rough_electron_barrier_at_the_opposite_face_eV": 0.41, "k_mesh": [4, 4, 1], "largest_force_eV_per_angstrom": 0.093, "relaxation_settled": true, "thickest_mixed_layer_angstrom": 0.9, "contact_atoms": 75, "contact_atoms_over_3.6_angstrom_from_the_semiconductors": 42, "structure_from_the_learned_potential": {"lattice_angstrom": [[9.23, 0.0, 0.0], [-4.615, 7.993, 0.0], [3.342, -1.515, 34.14]], "species": ["Ti", "Ti", "Ti", "Ti", "Ni", "Ni", "Ni", "Ni", "Ni", "Ni", "Ni", "Ni", "Ti", "Ti", "Ti", "Ti", "Ti", "Ti", "Ti", "Ti", "Ti", "C", "C", "C", "C", "C", "C", "C", "C", "C", "Si", "Si", "Si", "Si", "Si", "Si", "Si", "Si", "Si", "C", "C", "C", "C", "C", "C", "C", "C", "C", "Si", "Si", "Si", "Si", "Si", "Si", "Si", "Si", "Si", "C", "C", "C", "C", "C", "C", "C", "C", "C", "Si", "Si", "Si", "Si", "Si", "Si", "Si", "Si", "Si", "C", "C", "C", "C", "C", "C", "C", "C", "C", "Si", "Si", "Si", "Si", "Si", "Si", "Si", "Si", "Si", "C", "C", "C", "C", "C", "C", "C", "C", "C", "Si", "Si", "Si", "Si", "Si", "Si", "Si", "Si", "Si", "C", "C", "C", "C", "C", "C", "C", "C", "C", "Si", "Si", "Si", "Si", "Si", "Si", "Si", "Si", "Si", "C", "C", "C", "C", "C", "C", "C", "C", "C", "Si", "Si", "Si", "Si", "Si", "Si", "Si", "Si", "Si", "C", "C", "C", "C", "C", "C", "C", "C", "C", "Si", "Si", "Si", "Si", "Si", "Si", "Si", "Si", "Si", "Ni", "Ni", "C", "C", "C", "C", "Ti", "Ti", "Ti", "Ti", "C", "Ti", "Ti", "Ti", "Ti", "Ni", "Ni", "Ni", "Ni", "Ni", "Ni", "Ni", "Ni", "Ti", "Ti", "Ti", "Ti", "Ti", "Ti", "Ti", "Ti", "Ni", "Ni", "Ni", "Ni", "Ni", "Ni", "Ni", "Ni", "Ti", "Ti", "Ti", "Ti", "Ti", "Ti", "Ti", "Ti", "Ni", "Ni", "Ni", "Ni", "Ni", "Ni", "Ni", "Ni", "Ti", "Ti", "Ti", "Ti"], "cartesian_positions_angstrom": [[4.818, 7.183, -15.059], [4.886, 3.075, -15.154], [0.186, 3.059, -14.766], [0.34, 6.975, -14.551], [2.837, 2.914, -13.876], [2.766, 6.806, -13.803], [6.808, 3.364, -13.839], [-2.418, 6.872, -13.713], [4.862, 5.088, -13.837], [0.953, 1.138, -13.753], [1.25, 4.839, -13.645], [4.974, 1.244, -13.76], [-0.163, 5.379, -11.98], [3.161, 0.148, -12.083], [-1.462, 2.589, -11.93], [4.567, 7.903, -12.048], [4.644, 2.751, -11.961], [3.092, 5.245, -11.972], [-3.043, 5.267, -11.881], [1.543, 7.945, -11.935], [1.499, 2.68, -11.87], [7.696, 0.864, -10.4], [-0.006, 3.558, -10.388], [6.165, 3.545, -10.376], [1.545, 0.887, -10.416], [4.623, 6.202, -10.407], [3.066, 3.562, -10.382], [4.624, 0.902, -10.4], [1.525, 6.216, -10.414], [-1.545, 6.23, -10.388], [0.0, 1.756, -9.741], [6.158, 1.773, -9.738], [3.084, 1.775, -9.741], [4.613, 4.434, -9.726], [-3.074, 7.121, -9.749], [1.524, 4.459, -9.732], [-1.533, 4.436, -9.721], [3.082, 7.089, -9.749], [-0.01, 7.116, -9.743], [-0.001, 1.779, -7.872], [6.158, 1.775, -7.868], [3.076, 1.775, -7.87], [4.618, 4.439, -7.861], [1.53, 4.442, -7.865], [-1.537, 4.439, -7.859], [3.076, 7.1, -7.875], [-3.082, 7.106, -7.873], [0.001, 7.107, -7.87], [1.538, 2.664, -7.228], [6.154, -0.001, -7.229], [-1.539, 2.662, -7.219], [4.616, 2.66, -7.226], [-3.074, 5.331, -7.226], [3.074, 5.326, -7.23], [-0.002, 0.001, -7.231], [-0.004, 5.333, -7.22], [3.075, -0.002, -7.229], [-0.004, 0.0, -5.352], [7.69, 2.661, -5.341], [6.152, 5.331, -5.348], [-1.542, 7.99, -5.35], [1.541, 2.665, -5.349], [-0.002, 5.333, -5.343], [1.542, 7.991, -5.349], [4.611, 2.667, -5.348], [3.075, 5.326, -5.353], [3.078, 7.101, -4.712], [6.149, 1.775, -4.713], [4.615, 4.443, -4.712], [-3.081, 7.106, -4.712], [0.003, 1.776, -4.714], [-1.539, 4.441, -4.713], [0.0, 7.109, -4.712], [3.077, 1.773, -4.713], [1.537, 4.441, -4.712], [3.077, 7.105, -2.831], [6.153, 1.776, -2.831], [4.615, 4.441, -2.831], [-3.077, 7.105, -2.831], [0.0, 1.776, -2.831], [-1.538, 4.441, -2.831], [0.0, 7.105, -2.831], [3.077, 1.776, -2.831], [1.538, 4.441, -2.831], [1.538, 6.217, -2.204], [4.615, 0.888, -2.204], [3.077, 3.553, -2.204], [4.615, 6.217, -2.204], [7.692, 0.888, -2.204], [6.153, 3.553, -2.204], [-1.538, 6.217, -2.204], [1.538, 0.888, -2.204], [0.0, 3.553, -2.204], [1.538, 6.217, -0.317], [4.615, 0.888, -0.317], [3.077, 3.553, -0.317], [4.615, 6.217, -0.317], [7.692, 0.888, -0.317], [6.153, 3.553, -0.317], [-1.538, 6.217, -0.317], [1.538, 0.888, -0.317], [0.0, 3.553, -0.317], [0.0, 0.0, 0.314], [7.692, 2.664, 0.314], [6.153, 5.329, 0.314], [-1.538, 7.993, 0.314], [1.538, 2.664, 0.314], [0.0, 5.329, 0.314], [1.538, 7.993, 0.314], [4.615, 2.664, 0.314], [3.077, 5.329, 0.314], [0.0, 0.0, 2.206], [7.692, 2.664, 2.206], [6.153, 5.329, 2.206], [-1.538, 7.993, 2.206], [1.538, 2.664, 2.206], [0.0, 5.329, 2.206], [1.538, 7.993, 2.206], [4.615, 2.664, 2.206], [3.077, 5.329, 2.206], [1.538, 6.217, 2.831], [4.615, 0.888, 2.831], [3.077, 3.553, 2.831], [4.615, 6.217, 2.831], [7.692, 0.888, 2.831], [6.153, 3.553, 2.831], [-1.538, 6.217, 2.831], [1.538, 0.888, 2.831], [0.0, 3.553, 2.831], [1.531, 6.211, 4.722], [4.619, 0.9, 4.745], [3.08, 3.533, 4.755], [4.616, 6.179, 4.723], [7.694, 0.885, 4.699], [6.17, 3.577, 4.742], [-1.522, 6.232, 4.73], [1.534, 0.879, 4.724], [0.004, 3.568, 4.736], [3.077, 7.09, 5.283], [6.18, 1.798, 5.313], [4.612, 4.406, 5.402], [-3.082, 7.085, 5.301], [-0.011, 1.785, 5.305], [-1.52, 4.476, 5.379], [0.013, 7.12, 5.359], [3.06, 1.754, 5.375], [1.55, 4.442, 5.363], [3.087, 7.069, 7.125], [6.225, 1.83, 7.167], [-0.04, 1.823, 7.169], [-3.124, 7.049, 7.162], [1.564, 4.438, 7.27], [-1.505, 4.528, 7.319], [0.023, 7.147, 7.312], [3.035, 1.701, 7.337], [4.599, 4.337, 7.382], [4.614, 7.994, 7.66], [6.231, 0.085, 7.741], [1.488, 2.654, 7.866], [-1.535, 2.753, 7.926], [4.655, 2.467, 7.889], [-1.632, 7.87, 7.882], [6.099, 5.332, 7.922], [0.106, 5.364, 7.942], [3.08, 5.333, 7.958], [3.097, 7.373, 9.233], [-0.001, 1.43, 9.36], [4.922, 1.8, 9.703], [-1.839, 7.442, 9.729], [-1.35, 3.021, 9.821], [0.402, 5.476, 9.826], [0.216, 7.552, 9.879], [4.809, 3.926, 10.012], [2.785, 1.644, 10.008], [-3.838, 7.173, 10.277], [2.782, 3.743, 10.102], [-1.68, 5.198, 10.122], [0.723, 3.51, 10.34], [6.892, 1.435, 10.566], [2.41, 5.655, 10.678], [4.645, 1.586, 11.665], [0.44, 1.406, 11.812], [-1.614, 7.573, 11.715], [0.09, 5.58, 11.822], [4.882, 5.495, 12.015], [-1.372, 3.412, 11.911], [3.33, 7.549, 11.855], [3.158, 3.564, 12.057], [0.718, 7.613, 12.927], [5.471, 3.404, 13.042], [-3.867, 7.515, 13.263], [0.827, 3.549, 13.143], [7.589, 1.354, 13.487], [2.876, 1.47, 13.384], [-1.799, 5.576, 13.325], [2.888, 5.692, 13.591], [5.107, 1.515, 14.574], [0.577, 1.523, 14.706], [5.159, 5.498, 14.673], [0.427, 5.583, 14.459], [-1.163, 3.524, 14.611], [3.468, 3.528, 14.678], [-1.13, 7.558, 14.903], [3.637, 7.503, 15.131], [5.68, 3.507, 15.931], [1.146, 3.595, 15.908], [-3.384, 7.497, 16.19], [1.174, 7.516, 15.88], [-1.365, 1.617, 16.319], [3.277, 1.641, 16.38], [-1.36, 5.438, 16.238], [3.307, 5.454, 16.553], [5.509, 1.475, 17.531], [0.986, 1.567, 17.547], [-3.652, 5.54, 17.678], [0.853, 5.547, 17.395], [-0.659, 3.589, 17.673], [3.92, 3.508, 17.926], [-0.773, 7.573, 17.627], [3.942, 7.476, 17.8], [6.204, 3.462, 18.737], [1.509, 3.657, 18.921], [-3.252, 7.56, 19.356], [1.556, 7.391, 18.839]]}, "structure_relaxed_in_r2scan": {"lattice_angstrom": [[9.23, 0.0, 0.0], [-4.615, 7.993, 0.0], [3.309, -1.521, 34.112]], "species": ["Ti", "Ti", "Ti", "Ti", "Ni", "Ni", "Ni", "Ni", "Ni", "Ni", "Ni", "Ni", "Ti", "Ti", "Ti", "Ti", "Ti", "Ti", "Ti", "Ti", "Ti", "C", "C", "C", "C", "C", "C", "C", "C", "C", "Si", "Si", "Si", "Si", "Si", "Si", "Si", "Si", "Si", "C", "C", "C", "C", "C", "C", "C", "C", "C", "Si", "Si", "Si", "Si", "Si", "Si", "Si", "Si", "Si", "C", "C", "C", "C", "C", "C", "C", "C", "C", "Si", "Si", "Si", "Si", "Si", "Si", "Si", "Si", "Si", "C", "C", "C", "C", "C", "C", "C", "C", "C", "Si", "Si", "Si", "Si", "Si", "Si", "Si", "Si", "Si", "C", "C", "C", "C", "C", "C", "C", "C", "C", "Si", "Si", "Si", "Si", "Si", "Si", "Si", "Si", "Si", "C", "C", "C", "C", "C", "C", "C", "C", "C", "Si", "Si", "Si", "Si", "Si", "Si", "Si", "Si", "Si", "C", "C", "C", "C", "C", "C", "C", "C", "C", "Si", "Si", "Si", "Si", "Si", "Si", "Si", "Si", "Si", "C", "C", "C", "C", "C", "C", "C", "C", "C", "Si", "Si", "Si", "Si", "Si", "Si", "Si", "Si", "Si", "Ni", "Ni", "C", "C", "C", "C", "Ti", "Ti", "Ti", "Ti", "C", "Ti", "Ti", "Ti", "Ti", "Ni", "Ni", "Ni", "Ni", "Ni", "Ni", "Ni", "Ni", "Ti", "Ti", "Ti", "Ti", "Ti", "Ti", "Ti", "Ti", "Ni", "Ni", "Ni", "Ni", "Ni", "Ni", "Ni", "Ni", "Ti", "Ti", "Ti", "Ti", "Ti", "Ti", "Ti", "Ti", "Ni", "Ni", "Ni", "Ni", "Ni", "Ni", "Ni", "Ni", "Ti", "Ti", "Ti", "Ti"], "cartesian_positions_angstrom": [[4.824, 7.184, -15.014], [4.89, 3.119, -15.07], [0.138, 3.066, -14.756], [0.352, 6.981, -14.508], [2.842, 2.913, -13.836], [2.753, 6.809, -13.766], [6.812, 3.402, -13.818], [-2.425, 6.863, -13.668], [4.856, 5.129, -13.799], [0.933, 1.155, -13.744], [1.233, 4.79, -13.582], [4.941, 1.234, -13.75], [-0.151, 5.395, -11.926], [3.153, 0.17, -12.038], [-1.522, 2.615, -11.885], [4.577, 7.903, -12.008], [4.629, 2.731, -11.887], [3.1, 5.26, -11.912], [-3.038, 5.268, -11.821], [1.521, 7.987, -11.89], [1.525, 2.69, -11.842], [7.707, 0.858, -10.413], [-0.0, 3.552, -10.389], [6.169, 3.541, -10.374], [1.541, 0.883, -10.412], [4.622, 6.214, -10.401], [3.067, 3.561, -10.38], [4.62, 0.896, -10.393], [1.526, 6.214, -10.4], [-1.544, 6.23, -10.379], [-0.002, 1.756, -9.756], [6.162, 1.769, -9.756], [3.082, 1.773, -9.755], [4.615, 4.437, -9.749], [-3.075, 7.123, -9.757], [1.524, 4.457, -9.744], [-1.528, 4.432, -9.736], [3.08, 7.09, -9.761], [-0.012, 7.116, -9.754], [-0.0, 1.772, -7.873], [6.16, 1.77, -7.873], [3.077, 1.776, -7.872], [4.618, 4.439, -7.869], [1.536, 4.441, -7.865], [-1.536, 4.441, -7.861], [3.077, 7.1, -7.874], [-3.078, 7.106, -7.871], [0.0, 7.107, -7.869], [1.538, 2.664, -7.241], [6.155, -0.004, -7.239], [-1.536, 2.662, -7.237], [4.618, 2.661, -7.242], [-3.076, 5.331, -7.238], [3.077, 5.327, -7.238], [-0.002, -0.004, -7.239], [0.0, 5.332, -7.233], [3.076, -0.0, -7.238], [-0.001, -0.001, -5.347], [7.692, 2.664, -5.346], [6.153, 5.329, -5.346], [-1.539, 7.993, -5.347], [1.538, 2.664, -5.348], [-0.0, 5.33, -5.344], [1.539, 7.992, -5.347], [4.616, 2.663, -5.349], [3.077, 5.328, -5.346], [3.077, 7.104, -4.717], [6.154, 1.775, -4.718], [4.616, 4.44, -4.718], [-3.077, 7.105, -4.718], [0.0, 1.775, -4.718], [-1.538, 4.441, -4.717], [-0.0, 7.106, -4.717], [3.077, 1.776, -4.719], [1.538, 4.44, -4.718], [3.077, 7.105, -2.831], [6.153, 1.776, -2.831], [4.615, 4.441, -2.831], [-3.077, 7.105, -2.831], [0.0, 1.776, -2.831], [-1.538, 4.441, -2.831], [0.0, 7.105, -2.831], [3.077, 1.776, -2.831], [1.538, 4.441, -2.831], [1.538, 6.217, -2.204], [4.615, 0.888, -2.204], [3.077, 3.553, -2.204], [4.615, 6.217, -2.204], [7.692, 0.888, -2.204], [6.153, 3.553, -2.204], [-1.538, 6.217, -2.204], [1.538, 0.888, -2.204], [0.0, 3.553, -2.204], [1.538, 6.217, -0.317], [4.615, 0.888, -0.317], [3.077, 3.553, -0.317], [4.615, 6.217, -0.317], [7.692, 0.888, -0.317], [6.153, 3.553, -0.317], [-1.538, 6.217, -0.317], [1.538, 0.888, -0.317], [0.0, 3.553, -0.317], [0.0, 0.0, 0.314], [7.692, 2.664, 0.314], [6.153, 5.329, 0.314], [-1.538, 7.993, 0.314], [1.538, 2.664, 0.314], [0.0, 5.329, 0.314], [1.538, 7.993, 0.314], [4.615, 2.664, 0.314], [3.077, 5.329, 0.314], [0.0, 0.0, 2.206], [7.692, 2.664, 2.206], [6.153, 5.329, 2.206], [-1.538, 7.993, 2.206], [1.538, 2.664, 2.206], [0.0, 5.329, 2.206], [1.538, 7.993, 2.206], [4.615, 2.664, 2.206], [3.077, 5.329, 2.206], [1.538, 6.217, 2.831], [4.615, 0.888, 2.831], [3.077, 3.553, 2.831], [4.615, 6.217, 2.831], [7.692, 0.888, 2.831], [6.153, 3.553, 2.831], [-1.538, 6.217, 2.831], [1.538, 0.888, 2.831], [0.0, 3.553, 2.831], [1.535, 6.211, 4.719], [4.621, 0.895, 4.739], [3.081, 3.53, 4.751], [4.616, 6.177, 4.714], [7.698, 0.882, 4.684], [6.171, 3.571, 4.732], [-1.516, 6.228, 4.717], [1.535, 0.878, 4.718], [0.009, 3.565, 4.715], [3.084, 7.092, 5.291], [6.183, 1.792, 5.317], [4.618, 4.401, 5.405], [-3.078, 7.078, 5.302], [-0.01, 1.787, 5.306], [-1.514, 4.468, 5.369], [0.016, 7.118, 5.37], [3.065, 1.751, 5.383], [1.551, 4.438, 5.366], [3.11, 7.071, 7.117], [6.223, 1.808, 7.17], [-0.024, 1.809, 7.15], [-3.092, 7.033, 7.152], [1.579, 4.435, 7.264], [-1.48, 4.507, 7.276], [0.033, 7.134, 7.308], [3.047, 1.692, 7.33], [4.617, 4.33, 7.375], [4.651, 7.986, 7.692], [6.25, 0.064, 7.771], [1.496, 2.646, 7.872], [-1.531, 2.747, 7.918], [4.663, 2.453, 7.916], [-1.622, 7.864, 7.902], [6.136, 5.311, 7.931], [0.11, 5.354, 7.946], [3.102, 5.331, 7.95], [3.136, 7.308, 9.22], [-0.039, 1.474, 9.343], [4.926, 1.787, 9.731], [-1.852, 7.46, 9.749], [-1.406, 3.06, 9.812], [0.39, 5.48, 9.829], [0.223, 7.563, 9.946], [4.799, 3.952, 10.028], [2.814, 1.655, 10.033], [-3.843, 7.278, 10.375], [2.773, 3.736, 10.131], [-1.699, 5.276, 10.181], [0.694, 3.515, 10.355], [6.907, 1.425, 10.549], [2.395, 5.655, 10.68], [4.71, 1.623, 11.699], [0.363, 1.444, 11.826], [-1.577, 7.604, 11.722], [0.117, 5.599, 11.836], [4.827, 5.529, 12.003], [-1.404, 3.433, 11.899], [3.266, 7.557, 11.934], [3.094, 3.567, 12.054], [0.707, 7.604, 12.99], [5.44, 3.5, 13.077], [-3.889, 7.536, 13.292], [0.774, 3.549, 13.17], [7.516, 1.432, 13.487], [2.851, 1.476, 13.375], [-1.788, 5.612, 13.342], [2.848, 5.659, 13.593], [5.077, 1.56, 14.509], [0.498, 1.545, 14.71], [5.122, 5.501, 14.731], [0.419, 5.591, 14.528], [-1.148, 3.542, 14.717], [3.452, 3.536, 14.656], [-1.135, 7.588, 14.906], [3.559, 7.51, 15.104], [5.642, 3.481, 15.962], [1.143, 3.59, 15.932], [-3.438, 7.533, 16.172], [1.113, 7.589, 15.929], [-1.402, 1.603, 16.348], [3.248, 1.661, 16.354], [-1.44, 5.486, 16.256], [3.244, 5.479, 16.551], [5.434, 1.465, 17.621], [0.938, 1.57, 17.567], [-3.722, 5.554, 17.658], [0.774, 5.583, 17.368], [-0.732, 3.59, 17.638], [3.867, 3.536, 17.948], [-0.869, 7.598, 17.652], [3.888, 7.498, 17.8], [6.148, 3.481, 18.755], [1.478, 3.69, 18.894], [-3.302, 7.567, 19.352], [1.526, 7.386, 18.852]]}}, {"contact_face": "(010)", "contact_strains_percent": [0.5, -4.2], "area_angstrom2": 65.6, "formula": "C58Ni42Si64Ti40", "electron_barrier_eV": 1.06, "hole_barrier_eV": 1.85, "interface_energy_J_per_m2": 1.39, "rough_electron_barrier_at_the_opposite_face_eV": 1.19, "k_mesh": [4, 4, 1], "largest_force_eV_per_angstrom": 0.048, "relaxation_settled": true, "thickest_mixed_layer_angstrom": 2.3, "contact_atoms": 82, "contact_atoms_over_3.6_angstrom_from_the_semiconductors": 45, "structure_from_the_learned_potential": {"lattice_angstrom": [[-6.153, 0.0, 0.0], [3.077, -10.658, 0.0], [-1.469, -1.677, 35.971]], "species": ["Ti", "Ti", "Ni", "Ti", "Ni", "Ti", "Ti", "Ni", "Ni", "Ni", "Si", "Ti", "Ti", "Ti", "Ti", "Ni", "Ti", "Ni", "Ni", "Ni", "Ni", "Ni", "Si", "Ni", "Si", "Si", "Si", "Si", "Si", "Si", "C", "C", "C", "C", "C", "C", "C", "C", "Si", "Si", "Si", "Si", "Si", "Si", "Si", "Si", "C", "C", "C", "C", "C", "C", "C", "C", "Si", "Si", "Si", "Si", "Si", "Si", "Si", "Si", "C", "C", "C", "C", "C", "C", "C", "C", "Si", "Si", "Si", "Si", "Si", "Si", "Si", "Si", "C", "C", "C", "C", "C", "C", "C", "C", "Si", "Si", "Si", "Si", "Si", "Si", "Si", "Si", "C", "C", "C", "C", "C", "C", "C", "C", "Si", "Si", "Si", "Si", "Si", "Si", "Si", "Si", "C", "C", "C", "C", "C", "C", "C", "C", "Si", "Si", "Si", "Si", "Si", "Si", "Si", "Si", "C", "C", "C", "C", "C", "C", "C", "C", "Si", "Si", "Si", "Si", "Si", "Si", "Si", "Si", "Ni", "C", "Ti", "Ni", "Ti", "Ti", "Ni", "Ni", "Ni", "Ti", "Ti", "Ni", "Ti", "Ni", "C", "Ti", "Ni", "Ni", "Ti", "Ti", "Ni", "Ti", "Ti", "Ti", "Ti", "Ti", "Ti", "Ni", "Ni", "Ni", "Ni", "Ni", "Ni", "Ni", "Ni", "Ni", "Ni", "Ti", "Ti", "Ti", "Ti", "Ti", "Ti", "Ti", "Ti", "Ti", "Ti", "Ni", "Ni", "Ni", "Ni", "Ni", "Ni", "Ni", "Ni", "Ni", "Ni", "Ti", "Ti", "Ti", "Ti", "Ti"], "cartesian_positions_angstrom": [[0.001, -4.738, -13.995], [-2.346, -0.263, -13.78], [-2.516, -4.261, -13.776], [-4.359, -2.414, -13.699], [-0.7, -2.213, -13.784], [-1.886, -6.739, -13.646], [2.544, -8.86, -13.627], [-1.717, -10.553, -13.671], [0.026, -8.494, -13.626], [1.778, -6.508, -13.647], [0.113, -3.418, -11.901], [-2.235, -2.565, -11.865], [-3.97, -4.875, -11.807], [-0.038, -0.715, -11.745], [-1.451, -9.044, -11.616], [-1.527, -5.058, -11.564], [0.292, -6.904, -11.598], [-3.378, -0.52, -11.539], [1.394, -9.408, -11.341], [-3.11, -7.267, -11.24], [-4.415, -2.517, -10.795], [0.332, -4.634, -9.95], [-1.81, -0.637, -9.834], [-0.636, -2.552, -9.865], [-1.516, -6.4, -9.772], [-3.149, -9.09, -9.752], [-2.797, -3.752, -9.72], [-4.72, -0.575, -9.684], [0.094, -8.574, -9.659], [1.719, -6.332, -9.629], [0.003, -3.552, -8.014], [-1.599, -0.85, -7.896], [-3.103, -8.901, -7.857], [-1.536, -6.256, -7.874], [-3.048, -3.595, -7.853], [-4.633, -0.84, -7.831], [0.007, -8.85, -7.809], [1.593, -6.244, -7.776], [-4.624, -2.683, -7.335], [0.011, -5.31, -7.305], [-1.518, -2.671, -7.304], [-1.557, -8.006, -7.218], [-0.045, -0.004, -7.216], [-0.023, -10.634, -7.202], [-3.044, -5.343, -7.194], [1.548, -8.0, -7.169], [-1.548, -7.998, -5.336], [-3.063, -5.33, -5.324], [-4.614, -2.669, -5.395], [1.538, -7.998, -5.306], [0.001, -5.323, -5.378], [-1.529, -2.657, -5.38], [-3.086, 0.003, -5.328], [-0.017, -0.004, -5.338], [-3.08, -8.888, -4.7], [1.538, -6.208, -4.717], [0.004, -3.549, -4.74], [-0.006, -8.883, -4.702], [-1.528, -6.213, -4.716], [-3.072, -3.542, -4.735], [-4.624, -0.902, -4.726], [-1.546, -0.896, -4.715], [-3.077, -8.882, -2.831], [1.538, -6.217, -2.831], [0.0, -3.553, -2.831], [0.0, -8.882, -2.831], [-1.538, -6.217, -2.831], [-3.077, -3.553, -2.831], [-4.615, -0.888, -2.831], [-1.538, -0.888, -2.831], [1.538, -9.77, -2.204], [0.0, -7.105, -2.204], [-1.538, -4.441, -2.204], [-1.538, -9.77, -2.204], [-3.077, -7.105, -2.204], [-4.615, -4.441, -2.204], [0.0, -1.776, -2.204], [-3.077, -1.776, -2.204], [1.538, -9.77, -0.317], [0.0, -7.105, -0.317], [-1.538, -4.441, -0.317], [-1.538, -9.77, -0.317], [-3.077, -7.105, -0.317], [-4.615, -4.441, -0.317], [0.0, -1.776, -0.317], [-3.077, -1.776, -0.317], [-1.538, -7.993, 0.314], [-3.077, -5.329, 0.314], [-4.615, -2.664, 0.314], [1.538, -7.993, 0.314], [0.0, -5.329, 0.314], [-1.538, -2.664, 0.314], [-3.077, 0.0, 0.314], [0.0, 0.0, 0.314], [-1.538, -7.993, 2.206], [-3.077, -5.329, 2.206], [-4.615, -2.664, 2.206], [1.538, -7.993, 2.206], [0.0, -5.329, 2.206], [-1.538, -2.664, 2.206], [-3.077, 0.0, 2.206], [0.0, 0.0, 2.206], [1.538, -9.77, 2.831], [0.0, -7.105, 2.831], [-1.538, -4.441, 2.831], [-1.538, -9.77, 2.831], [-3.077, -7.105, 2.831], [-4.615, -4.441, 2.831], [0.0, -1.776, 2.831], [-3.077, -1.776, 2.831], [1.547, -9.768, 4.721], [0.011, -7.096, 4.721], [-1.538, -4.448, 4.739], [-1.548, -9.763, 4.713], [-3.063, -7.113, 4.735], [-4.617, -4.436, 4.731], [-0.02, -1.786, 4.728], [-3.078, -1.771, 4.709], [-3.077, -8.888, 5.378], [1.559, -6.215, 5.336], [-0.006, -3.557, 5.373], [0.002, -8.882, 5.305], [-1.527, -6.227, 5.365], [-3.077, -3.54, 5.337], [-4.628, -0.89, 5.302], [-1.553, -0.878, 5.362], [-4.649, -0.89, 7.146], [-0.001, -8.894, 7.156], [1.585, -6.222, 7.211], [-3.077, -3.522, 7.221], [-1.577, -0.864, 7.271], [-1.518, -6.24, 7.282], [-0.027, -3.561, 7.308], [-3.086, -8.899, 7.322], [-4.634, -2.628, 7.848], [-3.176, 0.017, 7.857], [0.051, -5.379, 7.846], [1.489, -7.997, 7.857], [-3.046, -5.285, 7.874], [-1.491, -8.054, 7.87], [-1.574, -2.626, 7.909], [0.012, -0.054, 7.916], [-4.383, -6.205, 9.567], [-1.529, -2.464, 9.807], [-1.429, -6.388, 9.846], [0.363, -8.248, 9.929], [-3.114, -8.666, 9.903], [0.206, -3.868, 9.929], [-2.547, -4.23, 9.958], [0.184, -1.313, 9.962], [-1.141, -10.227, 10.023], [-1.799, -0.113, 10.171], [-3.638, -2.002, 10.281], [-2.934, -7.026, 11.924], [0.783, -6.536, 11.904], [-1.274, -5.17, 12.01], [0.378, -4.232, 11.962], [-1.41, -2.592, 11.989], [1.565, -9.054, 12.043], [-5.08, -2.43, 12.129], [-3.645, -4.527, 12.042], [-0.968, -8.651, 12.074], [-3.262, -0.489, 12.18], [-5.819, -0.102, 12.176], [-1.495, -6.357, 14.123], [-3.283, -8.412, 14.099], [1.088, -10.521, 14.144], [-3.813, -2.01, 14.152], [0.357, -4.176, 14.083], [0.373, -8.036, 14.098], [-1.423, -10.14, 14.162], [-0.211, -1.661, 14.136], [-2.197, -3.93, 14.093], [-4.004, -6.009, 14.118], [-0.985, -4.864, 16.154], [-2.797, -6.968, 16.177], [1.542, -9.061, 16.151], [-3.34, -0.551, 16.162], [-5.211, -2.685, 16.15], [0.82, -6.605, 16.154], [-0.976, -8.729, 16.164], [-5.865, -0.22, 16.147], [-1.56, -2.392, 16.11], [-3.475, -4.508, 16.164], [-1.479, -6.285, 18.244], [-3.292, -8.455, 18.166], [1.054, -10.566, 18.175], [-3.871, -2.011, 18.197], [0.399, -4.138, 18.164], [0.343, -8.096, 18.197], [-1.467, -10.215, 18.186], [-0.241, -1.677, 18.183], [-2.092, -3.785, 18.186], [-4.011, -5.98, 18.184], [-0.886, -4.742, 20.196], [-2.908, -7.08, 20.179], [1.512, -9.125, 20.249], [-3.332, -0.51, 20.242], [-5.214, -2.65, 20.232], [0.829, -6.641, 20.232], [-1.002, -8.77, 20.223], [-5.884, -0.184, 20.232], [-1.559, -2.322, 20.27], [-3.468, -4.502, 20.171]]}, "structure_relaxed_in_r2scan": {"lattice_angstrom": [[-6.153, 0.0, 0.0], [3.077, -10.658, 0.0], [-1.462, -1.678, 35.976]], "species": ["Ti", "Ti", "Ni", "Ti", "Ni", "Ti", "Ti", "Ni", "Ni", "Ni", "Si", "Ti", "Ti", "Ti", "Ti", "Ni", "Ti", "Ni", "Ni", "Ni", "Ni", "Ni", "Si", "Ni", "Si", "Si", "Si", "Si", "Si", "Si", "C", "C", "C", "C", "C", "C", "C", "C", "Si", "Si", "Si", "Si", "Si", "Si", "Si", "Si", "C", "C", "C", "C", "C", "C", "C", "C", "Si", "Si", "Si", "Si", "Si", "Si", "Si", "Si", "C", "C", "C", "C", "C", "C", "C", "C", "Si", "Si", "Si", "Si", "Si", "Si", "Si", "Si", "C", "C", "C", "C", "C", "C", "C", "C", "Si", "Si", "Si", "Si", "Si", "Si", "Si", "Si", "C", "C", "C", "C", "C", "C", "C", "C", "Si", "Si", "Si", "Si", "Si", "Si", "Si", "Si", "C", "C", "C", "C", "C", "C", "C", "C", "Si", "Si", "Si", "Si", "Si", "Si", "Si", "Si", "C", "C", "C", "C", "C", "C", "C", "C", "Si", "Si", "Si", "Si", "Si", "Si", "Si", "Si", "Ni", "C", "Ti", "Ni", "Ti", "Ti", "Ni", "Ni", "Ni", "Ti", "Ti", "Ni", "Ti", "Ni", "C", "Ti", "Ni", "Ni", "Ti", "Ti", "Ni", "Ti", "Ti", "Ti", "Ti", "Ti", "Ti", "Ni", "Ni", "Ni", "Ni", "Ni", "Ni", "Ni", "Ni", "Ni", "Ni", "Ti", "Ti", "Ti", "Ti", "Ti", "Ti", "Ti", "Ti", "Ti", "Ti", "Ni", "Ni", "Ni", "Ni", "Ni", "Ni", "Ni", "Ni", "Ni", "Ni", "Ti", "Ti", "Ti", "Ti", "Ti"], "cartesian_positions_angstrom": [[-0.008, -4.681, -14.04], [-2.404, -0.252, -13.813], [-2.491, -4.259, -13.791], [-4.348, -2.409, -13.694], [-0.681, -2.12, -13.816], [-1.884, -6.736, -13.643], [2.518, -8.853, -13.644], [-1.773, -10.571, -13.697], [-0.01, -8.501, -13.652], [1.747, -6.504, -13.664], [0.142, -3.398, -11.935], [-2.212, -2.577, -11.895], [-3.948, -4.865, -11.851], [-0.053, -0.74, -11.745], [-1.466, -9.089, -11.606], [-1.503, -5.054, -11.587], [0.305, -6.96, -11.628], [-3.3, -0.504, -11.481], [1.448, -9.405, -11.314], [-3.07, -7.241, -11.249], [-4.35, -2.522, -10.854], [0.365, -4.647, -10.016], [-1.749, -0.698, -9.799], [-0.559, -2.591, -9.882], [-1.452, -6.374, -9.781], [-3.107, -9.093, -9.734], [-2.741, -3.665, -9.712], [-4.744, -0.653, -9.692], [0.05, -8.59, -9.677], [1.659, -6.387, -9.659], [0.001, -3.545, -7.977], [-1.609, -0.846, -7.879], [-3.1, -8.904, -7.853], [-1.535, -6.254, -7.889], [-3.045, -3.591, -7.863], [-4.64, -0.846, -7.84], [0.004, -8.855, -7.826], [1.591, -6.252, -7.802], [-4.624, -2.681, -7.328], [0.013, -5.303, -7.311], [-1.514, -2.669, -7.291], [-1.552, -8.003, -7.22], [-0.046, -0.005, -7.209], [-0.032, -10.632, -7.203], [-3.047, -5.342, -7.215], [1.545, -8.003, -7.176], [-1.548, -7.994, -5.336], [-3.063, -5.33, -5.335], [-4.609, -2.663, -5.388], [1.538, -7.998, -5.309], [0.004, -5.326, -5.379], [-1.531, -2.652, -5.368], [-3.089, 0.01, -5.325], [-0.017, -0.0, -5.33], [-3.08, -8.885, -4.702], [1.539, -6.209, -4.72], [0.005, -3.548, -4.742], [-0.007, -8.881, -4.703], [-1.528, -6.211, -4.719], [-3.071, -3.543, -4.735], [-4.624, -0.898, -4.724], [-1.549, -0.892, -4.714], [-3.077, -8.882, -2.831], [1.538, -6.217, -2.831], [0.0, -3.553, -2.831], [0.0, -8.882, -2.831], [-1.538, -6.217, -2.831], [-3.077, -3.553, -2.831], [-4.615, -0.888, -2.831], [-1.538, -0.888, -2.831], [1.538, -9.77, -2.204], [0.0, -7.105, -2.204], [-1.538, -4.441, -2.204], [-1.538, -9.77, -2.204], [-3.077, -7.105, -2.204], [-4.615, -4.441, -2.204], [0.0, -1.776, -2.204], [-3.077, -1.776, -2.204], [1.538, -9.77, -0.317], [0.0, -7.105, -0.317], [-1.538, -4.441, -0.317], [-1.538, -9.77, -0.317], [-3.077, -7.105, -0.317], [-4.615, -4.441, -0.317], [0.0, -1.776, -0.317], [-3.077, -1.776, -0.317], [-1.538, -7.993, 0.314], [-3.077, -5.329, 0.314], [-4.615, -2.664, 0.314], [1.538, -7.993, 0.314], [0.0, -5.329, 0.314], [-1.538, -2.664, 0.314], [-3.077, 0.0, 0.314], [0.0, 0.0, 0.314], [-1.538, -7.993, 2.206], [-3.077, -5.329, 2.206], [-4.615, -2.664, 2.206], [1.538, -7.993, 2.206], [0.0, -5.329, 2.206], [-1.538, -2.664, 2.206], [-3.077, 0.0, 2.206], [0.0, 0.0, 2.206], [1.538, -9.77, 2.831], [0.0, -7.105, 2.831], [-1.538, -4.441, 2.831], [-1.538, -9.77, 2.831], [-3.077, -7.105, 2.831], [-4.615, -4.441, 2.831], [0.0, -1.776, 2.831], [-3.077, -1.776, 2.831], [1.544, -9.766, 4.718], [0.01, -7.097, 4.714], [-1.535, -4.449, 4.736], [-1.552, -9.765, 4.711], [-3.061, -7.112, 4.734], [-4.617, -4.432, 4.727], [-0.017, -1.783, 4.727], [-3.079, -1.771, 4.706], [-3.081, -8.884, 5.384], [1.558, -6.212, 5.326], [-0.006, -3.554, 5.376], [-0.003, -8.881, 5.306], [-1.524, -6.226, 5.369], [-3.073, -3.541, 5.338], [-4.625, -0.887, 5.314], [-1.554, -0.876, 5.357], [-4.639, -0.885, 7.164], [-0.015, -8.894, 7.146], [1.584, -6.221, 7.19], [-3.076, -3.528, 7.214], [-1.578, -0.87, 7.249], [-1.51, -6.241, 7.288], [-0.023, -3.554, 7.317], [-3.098, -8.898, 7.331], [-4.624, -2.627, 7.864], [-3.161, 0.035, 7.884], [0.064, -5.376, 7.858], [1.462, -7.984, 7.871], [-3.047, -5.291, 7.891], [-1.493, -8.051, 7.887], [-1.586, -2.619, 7.926], [-0.002, -0.058, 7.926], [-4.392, -6.152, 9.639], [-1.568, -2.438, 9.826], [-1.431, -6.423, 9.87], [0.439, -8.206, 9.972], [-3.124, -8.696, 9.873], [0.163, -3.827, 9.937], [-2.586, -4.23, 9.976], [0.142, -1.243, 9.986], [-1.145, -10.209, 10.044], [-1.85, -0.071, 10.278], [-3.666, -2.013, 10.309], [-2.888, -7.062, 11.947], [0.815, -6.556, 11.91], [-1.259, -5.183, 12.014], [0.402, -4.287, 11.962], [-1.423, -2.61, 11.989], [1.605, -9.059, 12.079], [-5.119, -2.459, 12.123], [-3.638, -4.535, 12.067], [-0.939, -8.68, 12.098], [-3.298, -0.512, 12.212], [-5.828, -0.13, 12.247], [-1.489, -6.327, 14.144], [-3.318, -8.382, 14.155], [1.068, -10.519, 14.139], [-3.856, -2.004, 14.163], [0.359, -4.201, 14.09], [0.378, -8.008, 14.106], [-1.427, -10.098, 14.153], [-0.261, -1.712, 14.147], [-2.191, -3.911, 14.116], [-3.988, -6.0, 14.139], [-0.965, -4.885, 16.174], [-2.773, -6.978, 16.197], [1.541, -9.092, 16.158], [-3.348, -0.563, 16.15], [-5.218, -2.717, 16.158], [0.852, -6.632, 16.178], [-0.961, -8.749, 16.172], [-5.864, -0.251, 16.12], [-1.568, -2.408, 16.128], [-3.444, -4.528, 16.164], [-1.467, -6.274, 18.272], [-3.295, -8.437, 18.15], [1.029, -10.543, 18.155], [-3.897, -2.002, 18.171], [0.394, -4.129, 18.143], [0.349, -8.083, 18.202], [-1.485, -10.207, 18.179], [-0.246, -1.643, 18.177], [-2.107, -3.782, 18.196], [-4.0, -5.962, 18.202], [-0.853, -4.739, 20.194], [-2.889, -7.116, 20.179], [1.526, -9.138, 20.252], [-3.331, -0.529, 20.228], [-5.214, -2.664, 20.21], [0.866, -6.664, 20.232], [-0.962, -8.803, 20.209], [-5.883, -0.206, 20.224], [-1.562, -2.332, 20.211], [-3.464, -4.499, 20.186]]}}, {"contact_face": "(011)", "contact_strains_percent": [-1.5, -6.7], "area_angstrom2": 65.6, "formula": "C72Ni32Si72Ti40", "electron_barrier_eV": 0.8, "hole_barrier_eV": 2.11, "interface_energy_J_per_m2": 0.96, "rough_electron_barrier_at_the_opposite_face_eV": 0.46, "k_mesh": [4, 4, 1], "largest_force_eV_per_angstrom": 0.074, "relaxation_settled": true, "thickest_mixed_layer_angstrom": 0.0, "contact_atoms": 72, "contact_atoms_over_3.6_angstrom_from_the_semiconductors": 51, "structure_from_the_learned_potential": {"lattice_angstrom": [[-6.153, 0.0, 0.0], [3.077, -10.658, 0.0], [0.191, -5.186, 37.293]], "species": ["Ti", "Ti", "Ti", "Ti", "Ni", "Ni", "Ni", "Ni", "Ni", "Ni", "Ni", "Ni", "Ti", "Ti", "Ti", "Ti", "Ti", "Ti", "Ti", "Ti", "C", "C", "C", "C", "C", "C", "C", "C", "Si", "Si", "Si", "Si", "Si", "Si", "Si", "Si", "C", "C", "C", "C", "C", "C", "C", "C", "Si", "Si", "Si", "Si", "Si", "Si", "Si", "Si", "C", "C", "C", "C", "C", "C", "C", "C", "Si", "Si", "Si", "Si", "Si", "Si", "Si", "Si", "C", "C", "C", "C", "C", "C", "C", "C", "Si", "Si", "Si", "Si", "Si", "Si", "Si", "Si", "C", "C", "C", "C", "C", "C", "C", "C", "Si", "Si", "Si", "Si", "Si", "Si", "Si", "Si", "C", "C", "C", "C", "C", "C", "C", "C", "Si", "Si", "Si", "Si", "Si", "Si", "Si", "Si", "C", "C", "C", "C", "C", "C", "C", "C", "Si", "Si", "Si", "Si", "Si", "Si", "Si", "Si", "C", "C", "C", "C", "C", "C", "C", "C", "Si", "Si", "Si", "Si", "Si", "Si", "Si", "Si", "C", "C", "C", "C", "C", "C", "C", "C", "Si", "Si", "Si", "Si", "Si", "Si", "Si", "Si", "Ti", "Ti", "Ti", "Ti", "Ti", "Ti", "Ti", "Ti", "Ni", "Ni", "Ni", "Ni", "Ni", "Ni", "Ni", "Ni", "Ti", "Ti", "Ti", "Ti", "Ti", "Ti", "Ti", "Ti", "Ni", "Ni", "Ni", "Ni", "Ni", "Ni", "Ni", "Ni", "Ti", "Ti", "Ti", "Ti", "Ti", "Ti", "Ti", "Ti", "Ni", "Ni", "Ni", "Ni", "Ni", "Ni", "Ni", "Ni", "Ti", "Ti", "Ti", "Ti"], "cartesian_positions_angstrom": [[-1.556, -1.8, -15.289], [-0.565, -4.436, -15.192], [1.015, -9.781, -14.864], [0.123, -7.168, -14.826], [-1.796, -6.052, -13.932], [-2.597, -3.605, -14.022], [-3.564, -1.188, -13.904], [-0.984, -9.277, -13.801], [0.234, -2.26, -13.852], [1.311, -4.414, -13.737], [-4.069, -6.706, -13.557], [2.755, -9.051, -13.454], [-6.039, -0.159, -12.08], [-0.054, -5.368, -12.081], [-1.506, -2.621, -12.046], [-1.632, -7.912, -12.013], [0.086, -10.637, -11.921], [-4.47, -2.653, -11.966], [-3.08, -5.246, -11.916], [1.385, -8.051, -11.837], [-1.554, -9.776, -10.415], [-1.523, -4.434, -10.418], [0.027, -1.791, -10.407], [-3.042, -1.768, -10.392], [-3.101, -7.106, -10.392], [-0.033, -7.106, -10.387], [-4.605, -4.44, -10.395], [1.529, -9.772, -10.367], [-4.604, -0.889, -9.745], [0.014, -3.559, -9.755], [-1.506, -0.892, -9.744], [-1.551, -6.211, -9.743], [-3.081, -8.896, -9.738], [-3.052, -3.537, -9.74], [1.523, -6.205, -9.732], [-0.039, -8.896, -9.716], [-4.61, -0.89, -7.873], [0.002, -3.554, -7.876], [-1.546, -6.214, -7.869], [-1.53, -0.891, -7.869], [-3.078, -8.882, -7.866], [-3.074, -3.552, -7.87], [1.53, -6.218, -7.864], [-0.009, -8.882, -7.856], [-4.615, -2.666, -7.232], [-3.073, -10.66, -7.226], [-3.072, -0.006, -7.226], [1.536, -7.995, -7.225], [-0.006, -5.327, -7.227], [-1.533, -2.666, -7.229], [-3.082, -5.328, -7.227], [-1.546, -7.99, -7.221], [-1.542, -7.992, -5.345], [-3.08, -5.329, -5.349], [-4.615, -2.665, -5.351], [1.536, -7.994, -5.348], [-0.003, -5.33, -5.349], [-1.537, -2.665, -5.349], [-3.077, -0.001, -5.348], [0.002, 0.0, -5.348], [-3.078, -8.882, -4.712], [1.536, -6.217, -4.713], [0.0, -3.554, -4.713], [-0.002, -8.882, -4.713], [-1.54, -6.216, -4.712], [-3.077, -3.553, -4.714], [-4.615, -0.889, -4.713], [-1.537, -0.888, -4.713], [-3.077, -8.882, -2.831], [1.538, -6.217, -2.831], [0.0, -3.553, -2.831], [0.0, -8.882, -2.831], [-1.538, -6.217, -2.831], [-3.077, -3.553, -2.831], [-4.615, -0.888, -2.831], [-1.538, -0.888, -2.831], [1.538, -9.77, -2.204], [0.0, -7.105, -2.204], [-1.538, -4.441, -2.204], [-1.538, -9.77, -2.204], [-3.077, -7.105, -2.204], [-4.615, -4.441, -2.204], [0.0, -1.776, -2.204], [-3.077, -1.776, -2.204], [1.538, -9.77, -0.317], [0.0, -7.105, -0.317], [-1.538, -4.441, -0.317], [-1.538, -9.77, -0.317], [-3.077, -7.105, -0.317], [-4.615, -4.441, -0.317], [0.0, -1.776, -0.317], [-3.077, -1.776, -0.317], [-1.538, -7.993, 0.314], [-3.077, -5.329, 0.314], [-4.615, -2.664, 0.314], [1.538, -7.993, 0.314], [0.0, -5.329, 0.314], [-1.538, -2.664, 0.314], [-3.077, 0.0, 0.314], [0.0, 0.0, 0.314], [-1.538, -7.993, 2.206], [-3.077, -5.329, 2.206], [-4.615, -2.664, 2.206], [1.538, -7.993, 2.206], [0.0, -5.329, 2.206], [-1.538, -2.664, 2.206], [-3.077, 0.0, 2.206], [0.0, 0.0, 2.206], [1.538, -9.77, 2.831], [0.0, -7.105, 2.831], [-1.538, -4.441, 2.831], [-1.538, -9.77, 2.831], [-3.077, -7.105, 2.831], [-4.615, -4.441, 2.831], [0.0, -1.776, 2.831], [-3.077, -1.776, 2.831], [1.538, -9.77, 4.726], [-0.0, -7.104, 4.725], [-1.535, -4.441, 4.726], [-1.539, -9.769, 4.724], [-3.076, -7.106, 4.725], [-4.612, -4.44, 4.726], [0.001, -1.775, 4.725], [-3.076, -1.777, 4.726], [-3.078, -8.882, 5.344], [1.54, -6.217, 5.342], [0.004, -3.551, 5.343], [-0.002, -8.881, 5.341], [-1.538, -6.217, 5.344], [-3.072, -3.553, 5.346], [-4.616, -0.888, 5.343], [-1.539, -0.888, 5.344], [-4.619, -0.888, 7.242], [-1.544, -0.886, 7.246], [-0.009, -8.879, 7.24], [0.011, -3.55, 7.246], [1.541, -6.217, 7.243], [-3.065, -3.555, 7.248], [-1.536, -6.217, 7.246], [-3.084, -8.879, 7.246], [-3.087, 0.004, 7.857], [-4.6, -2.663, 7.86], [0.005, -5.328, 7.857], [-0.005, 0.001, 7.862], [-1.525, -2.663, 7.865], [1.526, -7.992, 7.859], [-3.073, -5.332, 7.866], [-1.547, -7.992, 7.862], [-0.03, -10.649, 9.762], [-4.574, -2.664, 9.765], [0.007, -5.332, 9.76], [-0.016, 0.001, 9.764], [-1.503, -2.662, 9.771], [1.504, -7.994, 9.764], [-3.074, -5.34, 9.775], [-1.567, -7.991, 9.771], [-1.568, -0.865, 10.356], [0.057, -3.566, 10.365], [-3.117, -8.882, 10.362], [-3.036, -3.563, 10.364], [-1.523, -6.217, 10.375], [1.526, -6.23, 10.383], [-0.032, -8.877, 10.373], [-4.628, -0.89, 10.387], [-1.343, -2.582, 12.241], [-3.084, -5.409, 12.298], [-1.694, -8.007, 12.338], [-0.063, -0.028, 12.298], [1.497, -8.028, 12.386], [-4.477, -2.74, 12.365], [0.047, -5.283, 12.44], [-0.124, -10.511, 12.417], [-2.109, -3.931, 13.931], [-2.728, -1.579, 13.853], [-1.342, -6.22, 14.1], [-0.22, -8.357, 14.215], [-5.161, -1.416, 14.182], [-3.585, -7.049, 14.386], [-2.59, -9.474, 14.284], [-4.376, -4.57, 14.308], [-0.151, -3.48, 15.239], [-0.998, -0.856, 15.267], [0.548, -6.191, 15.575], [1.546, -8.84, 15.688], [-2.478, -5.227, 15.97], [-1.842, -7.922, 16.134], [-3.812, 0.11, 15.531], [-3.331, -2.655, 15.825], [-4.576, -4.35, 17.005], [-3.776, -6.83, 17.165], [-2.791, -10.055, 16.843], [-5.254, -1.764, 16.871], [-0.667, -5.196, 17.61], [0.099, -7.702, 17.571], [1.018, -10.788, 17.374], [-1.365, -2.655, 17.424], [-2.706, -4.322, 18.748], [-1.915, -6.95, 19.003], [-0.958, -9.71, 18.505], [-3.384, -1.741, 18.681], [1.146, -6.108, 19.165], [2.092, -8.87, 18.672], [-0.183, -0.843, 18.934], [0.497, -3.423, 19.009], [-0.83, -5.034, 20.306], [0.076, -8.107, 20.1], [0.849, -10.614, 20.065], [-1.521, -2.503, 20.269], [-3.168, -5.761, 20.839], [-2.196, -9.0, 20.497], [-4.463, -0.814, 20.677], [-3.78, -3.398, 20.818], [0.924, -5.281, 22.133], [2.027, -7.901, 21.519], [2.653, -10.603, 21.706], [0.445, -2.511, 21.861]]}, "structure_relaxed_in_r2scan": {"lattice_angstrom": [[-6.153, 0.0, 0.0], [3.077, -10.658, 0.0], [-0.365, -4.897, 37.365]], "species": ["Ti", "Ti", "Ti", "Ti", "Ni", "Ni", "Ni", "Ni", "Ni", "Ni", "Ni", "Ni", "Ti", "Ti", "Ti", "Ti", "Ti", "Ti", "Ti", "Ti", "C", "C", "C", "C", "C", "C", "C", "C", "Si", "Si", "Si", "Si", "Si", "Si", "Si", "Si", "C", "C", "C", "C", "C", "C", "C", "C", "Si", "Si", "Si", "Si", "Si", "Si", "Si", "Si", "C", "C", "C", "C", "C", "C", "C", "C", "Si", "Si", "Si", "Si", "Si", "Si", "Si", "Si", "C", "C", "C", "C", "C", "C", "C", "C", "Si", "Si", "Si", "Si", "Si", "Si", "Si", "Si", "C", "C", "C", "C", "C", "C", "C", "C", "Si", "Si", "Si", "Si", "Si", "Si", "Si", "Si", "C", "C", "C", "C", "C", "C", "C", "C", "Si", "Si", "Si", "Si", "Si", "Si", "Si", "Si", "C", "C", "C", "C", "C", "C", "C", "C", "Si", "Si", "Si", "Si", "Si", "Si", "Si", "Si", "C", "C", "C", "C", "C", "C", "C", "C", "Si", "Si", "Si", "Si", "Si", "Si", "Si", "Si", "C", "C", "C", "C", "C", "C", "C", "C", "Si", "Si", "Si", "Si", "Si", "Si", "Si", "Si", "Ti", "Ti", "Ti", "Ti", "Ti", "Ti", "Ti", "Ti", "Ni", "Ni", "Ni", "Ni", "Ni", "Ni", "Ni", "Ni", "Ti", "Ti", "Ti", "Ti", "Ti", "Ti", "Ti", "Ti", "Ni", "Ni", "Ni", "Ni", "Ni", "Ni", "Ni", "Ni", "Ti", "Ti", "Ti", "Ti", "Ti", "Ti", "Ti", "Ti", "Ni", "Ni", "Ni", "Ni", "Ni", "Ni", "Ni", "Ni", "Ti", "Ti", "Ti", "Ti"], "cartesian_positions_angstrom": [[-0.822, -1.996, -15.737], [-0.14, -4.69, -15.198], [1.342, -10.11, -14.593], [0.602, -7.388, -15.089], [-1.465, -6.482, -13.972], [-2.031, -3.971, -13.972], [-2.513, -1.563, -13.853], [-0.642, -8.923, -13.806], [0.019, -2.514, -13.68], [1.693, -4.365, -13.773], [-3.855, -6.712, -13.614], [3.11, -8.948, -13.466], [-6.212, -0.128, -11.967], [0.01, -5.297, -12.137], [-1.592, -2.658, -11.85], [-1.59, -7.954, -11.832], [-0.067, -10.67, -11.916], [-4.51, -2.612, -11.991], [-3.03, -5.266, -11.914], [1.408, -8.099, -11.953], [-1.577, -9.767, -10.39], [-1.526, -4.44, -10.406], [-0.014, -1.778, -10.379], [-3.101, -1.762, -10.373], [-3.1, -7.09, -10.377], [-0.019, -7.1, -10.421], [-4.626, -4.444, -10.422], [1.502, -9.774, -10.394], [-4.647, -0.887, -9.748], [0.008, -3.558, -9.765], [-1.557, -0.882, -9.744], [-1.545, -6.197, -9.749], [-3.117, -8.884, -9.76], [-3.096, -3.546, -9.758], [1.516, -6.208, -9.767], [-0.032, -8.894, -9.744], [-4.63, -0.881, -7.863], [-0.008, -3.549, -7.874], [-1.548, -6.211, -7.867], [-1.553, -0.883, -7.863], [-3.097, -8.878, -7.871], [-3.087, -3.551, -7.874], [1.521, -6.21, -7.874], [-0.019, -8.874, -7.866], [-4.626, -2.659, -7.24], [-3.091, -10.651, -7.234], [-3.092, 0.004, -7.235], [1.523, -7.984, -7.24], [-0.01, -5.322, -7.236], [-1.546, -2.661, -7.242], [-3.091, -5.327, -7.242], [-1.558, -7.987, -7.239], [-1.548, -7.989, -5.347], [-3.084, -5.325, -5.348], [-4.621, -2.66, -5.347], [1.529, -7.988, -5.346], [-0.007, -5.324, -5.344], [-1.545, -2.661, -5.348], [-3.084, 0.005, -5.344], [-0.008, 0.005, -5.343], [-3.085, -8.878, -4.717], [1.532, -6.214, -4.718], [-0.005, -3.55, -4.718], [-0.008, -8.878, -4.718], [-1.545, -6.214, -4.718], [-3.082, -3.55, -4.719], [-4.622, -0.885, -4.718], [-1.545, -0.886, -4.718], [-3.077, -8.882, -2.831], [1.538, -6.217, -2.831], [0.0, -3.553, -2.831], [0.0, -8.882, -2.831], [-1.538, -6.217, -2.831], [-3.077, -3.553, -2.831], [-4.615, -0.888, -2.831], [-1.538, -0.888, -2.831], [1.538, -9.77, -2.204], [0.0, -7.105, -2.204], [-1.538, -4.441, -2.204], [-1.538, -9.77, -2.204], [-3.077, -7.105, -2.204], [-4.615, -4.441, -2.204], [0.0, -1.776, -2.204], [-3.077, -1.776, -2.204], [1.538, -9.77, -0.317], [0.0, -7.105, -0.317], [-1.538, -4.441, -0.317], [-1.538, -9.77, -0.317], [-3.077, -7.105, -0.317], [-4.615, -4.441, -0.317], [0.0, -1.776, -0.317], [-3.077, -1.776, -0.317], [-1.538, -7.993, 0.314], [-3.077, -5.329, 0.314], [-4.615, -2.664, 0.314], [1.538, -7.993, 0.314], [0.0, -5.329, 0.314], [-1.538, -2.664, 0.314], [-3.077, 0.0, 0.314], [0.0, 0.0, 0.314], [-1.538, -7.993, 2.206], [-3.077, -5.329, 2.206], [-4.615, -2.664, 2.206], [1.538, -7.993, 2.206], [0.0, -5.329, 2.206], [-1.538, -2.664, 2.206], [-3.077, 0.0, 2.206], [0.0, 0.0, 2.206], [1.538, -9.77, 2.831], [0.0, -7.105, 2.831], [-1.538, -4.441, 2.831], [-1.538, -9.77, 2.831], [-3.077, -7.105, 2.831], [-4.615, -4.441, 2.831], [0.0, -1.776, 2.831], [-3.077, -1.776, 2.831], [1.549, -9.774, 4.719], [0.012, -7.11, 4.716], [-1.524, -4.446, 4.718], [-1.528, -9.776, 4.718], [-3.065, -7.112, 4.714], [-4.6, -4.445, 4.718], [0.013, -1.78, 4.717], [-3.064, -1.782, 4.719], [-3.064, -8.886, 5.348], [1.554, -6.222, 5.342], [0.017, -3.556, 5.346], [0.011, -8.886, 5.346], [-1.527, -6.223, 5.344], [-3.059, -3.558, 5.351], [-4.6, -0.894, 5.349], [-1.524, -0.893, 5.348], [-4.588, -0.899, 7.239], [-1.511, -0.896, 7.238], [0.019, -8.889, 7.234], [0.032, -3.559, 7.232], [1.565, -6.227, 7.226], [-3.043, -3.564, 7.242], [-1.52, -6.228, 7.228], [-3.056, -8.889, 7.237], [-3.048, -0.006, 7.866], [-4.578, -2.678, 7.876], [0.024, -5.342, 7.844], [0.03, -0.007, 7.869], [-1.5, -2.672, 7.876], [1.556, -7.998, 7.865], [-3.052, -5.343, 7.878], [-1.517, -7.999, 7.874], [0.045, -10.673, 9.753], [-4.55, -2.692, 9.767], [0.032, -5.355, 9.712], [0.048, -0.008, 9.755], [-1.469, -2.678, 9.773], [1.555, -8.001, 9.751], [-3.045, -5.356, 9.771], [-1.508, -8.0, 9.764], [-1.49, -0.883, 10.395], [0.064, -3.617, 10.387], [-3.063, -8.888, 10.37], [-2.999, -3.583, 10.382], [-1.486, -6.221, 10.402], [1.535, -6.234, 10.422], [0.031, -8.898, 10.397], [-4.561, -0.904, 10.39], [-1.315, -2.582, 12.326], [-3.088, -5.383, 12.326], [-1.615, -8.03, 12.302], [0.106, -0.027, 12.288], [1.618, -8.063, 12.404], [-4.524, -2.749, 12.253], [0.044, -5.335, 12.61], [0.027, -10.555, 12.403], [-2.078, -4.011, 14.033], [-2.914, -1.777, 13.898], [-1.523, -6.386, 14.177], [-0.188, -8.405, 14.238], [-5.281, -1.677, 14.26], [-3.888, -6.863, 14.428], [-2.843, -9.189, 14.301], [-4.447, -4.283, 14.37], [-0.305, -3.336, 15.417], [-1.083, -0.578, 15.006], [0.39, -6.046, 15.604], [1.329, -8.681, 15.961], [-2.604, -5.188, 16.03], [-1.951, -7.831, 16.202], [-4.064, 0.17, 15.366], [-3.338, -2.506, 16.031], [-4.669, -4.237, 17.036], [-3.926, -6.603, 17.388], [-2.937, -9.942, 16.818], [-5.382, -1.633, 16.89], [-0.76, -5.078, 17.705], [-0.015, -7.473, 17.694], [0.93, -10.846, 17.274], [-1.456, -2.599, 17.545], [-2.804, -4.293, 18.827], [-2.014, -6.883, 19.001], [-0.966, -9.635, 18.312], [-3.5, -1.647, 18.775], [0.957, -6.007, 19.56], [2.023, -8.758, 18.773], [-0.327, -0.722, 18.941], [0.419, -3.342, 18.954], [-0.971, -4.768, 20.449], [0.063, -8.222, 20.094], [0.725, -10.61, 20.069], [-1.662, -2.408, 20.215], [-3.245, -5.719, 21.03], [-2.267, -9.015, 20.417], [-4.639, -0.787, 20.709], [-3.889, -3.4, 20.898], [1.087, -5.288, 22.836], [1.962, -7.773, 21.733], [2.557, -10.469, 21.741], [0.222, -2.598, 21.733]]}}], "notes_on_the_results": {"notes": ["in 1 of its 3 cells the two crystals have mixed, so the interface isn't abrupt: the barrier there is that of the mixed layer found, and not of the contact's own crystal and face, and the interface energy includes the heat of that reaction, as far as this thin cell and short search let it go", "the search could add or remove atoms at the chemical potentials given, as if from a reservoir, and the interface energy includes what that gained; had the two crystals been their only source, with pure elements left over, the same cells would give 1.53 J/m², or less if those elements reacted in turn"]}, "run_times": ["structure search with the learned potential PET-MAD, 8 runs (163 to 224 atoms): 667 to 1,351 s each on 16 vCPUs (AMD EPYC).", "r²SCAN relaxation in our DFT code, 3 runs (204 to 224 atoms): 343 to 612 s each on 16 vCPUs (Intel Xeon).", "r²SCAN single point in our DFT code (224 atoms): 2,700 s on 16 vCPUs (Intel Xeon).", "r²SCAN single point in our DFT code, 2 runs (204 to 216 atoms): 229 to 274 s each on 16 vCPUs (Intel Xeon)."]}